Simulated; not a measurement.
{"formula": "HfTi3Sn2C2", "space_group": "P3m1", "property": "optical response and colour of a metal", "method": {"name": "r²SCAN", "program": "dft", "known_error": "In our tests on 21 metals, its reflectance near 633 nm missed the measured one by 4 percentage points in the median, but by 19 to 28 in copper, TiN and AuAl₂, and in an earlier test by 38 in VN."}, "notes": ["The spectrum is that of independent particles, without local fields or spin–orbit coupling. The free electrons' damping isn't calculated, but taken as 0.1 eV. The transitions between bands are smeared by 0.1 eV, and their lifetimes, which would smooth peaks and dips, are left out.", "A reflectance is a flat surface's at normal incidence, and the colour is that of its mirror reflection in daylight. They and ε are means over polarisations. The film is free-standing and has that mean ε, and the sunlight is AM1.5G. The sphere is far smaller than the wavelength, and a value for a range is a mean over photon energy.", "The lowest plasmon is taken as the first energy at which ε₁ rises through zero with an ε₂ under 2, or under 5 if that zero is sharp. The strongest peak of energy loss can lie far higher. Over 8 eV ε₁ often grazes zero, so the plasmon can be many eV wide, and another zero could have counted. Its energy hasn't been tested against measurement."], "values": {"unscreened_plasma_energy_of_free_electrons_eV": 4.61, "least_unscreened_plasma_energy_over_polarisations_eV": 3.03, "polarisation_of_plasmon_and_onset": "across c", "lowest_plasmon_eV": 16.07, "interband_onset_eV": null, "reflectance_percent": {"450 nm": 48, "550 nm": 47, "633 nm": 47, "650 nm": 47}, "permittivity_at_633_nm": {"ε1": 5.6, "ε2": 18}, "interband_ε2": {"0.5 eV": 29, "0.75 eV": 39, "1 eV": 23, "1.25 eV": 17, "1.5 eV": 17, "2 eV": 17, "3 eV": 15, "5 eV": 13}, "colour_CIELAB": {"L*": 74, "a*": -1, "b*": -1, "C*": 1}, "sunlight_absorbed_by_an_opaque_piece_percent": 47, "daylight_through_a_10_nm_film_percent": 25, "width_of_hyperbolic_range_eV": 0.0, "absorption_of_a_small_sphere_in_water_um2_per_um3": {"400 to 700 nm": 13, "700 to 1350 nm": 6.7}, "mean_interband_ε2_from_800_to_2500_nm": 25}, "structure": {"cell": {"a": 3.209, "c": 13.924}, "sites": [["Hf", "1a", 0, 0, 0], ["Ti", "1a", 0, 0, 0.3408], ["Ti", "1b", "1/3", "2/3", 0.4984], ["Ti", "1b", "1/3", "2/3", 0.8304], ["Sn", "1a", 0, 0, 0.6646], ["Sn", "1b", "1/3", "2/3", 0.1757], ["C", "1c", "2/3", "1/3", 0.4197], ["C", "1c", "2/3", "1/3", 0.9088]], "relaxed_in": "r²SCAN", "starting_structure": "a calculated one from the Open Quantum Materials Database"}, "ground_state": {"method": "r²SCAN", "program": "dft", "energy_above_hull_meV_per_atom": 16, "magnetic_order": "none"}, "notes_on_the_results": {"notes": ["The free electrons' plasma energy is 4.61 eV (5.2 across c and 3.0 along c). The plasmon is given for light polarised across c, where the crystal conducts best. That polarisation's ε₁ first rises through zero at 1.36 eV, but with an ε₂ of 17 that is too damped to count as a plasmon. The lowest zero that is sharp, or has little loss, is the plasmon at 16.07 eV.", "Up to 8 eV, the mean ε₂ of the transitions between bands has a local peak of 39 at 0.7 eV. For light polarised across c, the ε₂ of the transitions between bands is already over 1 at 0.3 eV, the lowest energy that is looked at, so no onset is given. A clear window, in which it stays under 1 just above the plasmon, is looked for only where the plasmon lies under 5 eV.", "At 633 nm, depending on the polarisation, it reflects 50% across c and 41% along c, a contrast of 9 points.", "The absorption of a small sphere of it in water has no strong, clear peak between 0.5 and 5 eV, but rises to 45 μm² per μm³ by 5 eV. The sphere's plasmon needs ε₁ near −3.5 and a small ε₂.", "From 3.72 eV to 5.17 eV, ε₁ is negative for one polarisation and positive for another, and that is the widest of several such stretches. But to count as hyperbolic it has to be larger in size than ε₂ in both, and no such range is 0.05 eV wide. Within that stretch it comes nearest at 4.78 eV, where ε is −3.9 + 11i across c and 5.2 + 15i along c."]}, "run_times": {"this_property": ["r²SCAN single point with independent-particle optics (8 atoms, 784 k-points, 109 bands, k·p interpolation between the k-points): 1.9 min on 4 vCPUs (AMD EPYC)."]}}